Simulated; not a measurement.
{"formula": "Bi2Ge3O9", "space_group": "P6_3/m", "property": "lattice thermal conductivity", "of": {"temperature_K": 300}, "method": {"name": "the phonons' Boltzmann equation with three-phonon, four-phonon and isotope scattering, and wave-like tunnelling between branches, on forces from r²SCAN", "program": "The DFT code, and phono3py 4.13, with our own scripts for the force constants, the four-phonon rates and the isotopes' scattering", "known_error": "In our test of r²SCAN near 300 K on 44 crystals that are bonded in three dimensions, it lay typically 13% above single crystals' measured values and 50% above polycrystals', and one in ten was off by a factor of 2. Our first tests had four-phonon rates from the quartic constants alone. With this record's method, on r²SCAN's or r²SCAN+rVV10's forces from the DFT code, 68 crystals' conductivities near 300 K lay a median of 12% above their measured values, and missed them by a factor of 1.3 on average. Most of those have no molecular ion."}, "notes": ["The conductivity is a mean over directions, for the perfect lattice as it is at 0 K, whether or not that survives to this temperature.", "The force constants were fitted to the forces in 50 randomly displaced supercells, with Born charges found by perturbation theory with r²SCAN.", "The strongest bonds set the cubic forces' share, which says little of a loosely held atom.", "The carriers' medians are weighted by the heat that each mode carries, and that of the free path needn't be the product of the other two. These medians follow whichever modes still carry the heat, so more scattering can raise them.", "Branches are counted from the lowest at each wavevector.", "The phonons' mesh has 245 wavevectors, and a listed mode's share of the heat is that of all its equivalent wavevectors together. The modes nearest Γ also stand for the longer waves that the mesh misses, so their shares, and those of the lowest frequencies, depend on the mesh.", "Tunnelling between branches is in the conductivity, and is left out of the shares of the heat and of the medians. Tunnelling isn't calculated again for any figure in grains, with one isotope or without four-phonon scattering.", "The grains' walls are taken to scatter every phonon.", "Wavevectors q are in the reciprocal axes of the conventional cell.", "The vibrations are calculated without spin–orbit coupling, which can shift them with such heavy atoms.", "The remaining notes are on the crystal's structure and ground state.", "With spin–orbit coupling a gap in r²SCAN is usually too narrow, so it needn't be nearer the real one than the gap without."], "values": {"conductivity_W_per_m_K": 1.2, "conductivity_by_axis_W_per_m_K": {"a": 1.2, "b": 1.2, "c": 1.1}, "isotopically_pure_conductivity_W_per_m_K": 1.2, "conductivity_in_100_nm_grains_W_per_m_K": 1.0, "lattice_thermal_diffusivity_mm2_per_s": 0.57, "isochoric_heat_capacity_MJ_per_m3_K": 2.08, "heat_carriers": {"median_free_path_nm": 15, "median_speed_km_per_s": 2.0, "median_lifetime_ps": 7.0, "percent_of_heat_capacity_that_carries_half_the_heat": 0.62}, "frequency_below_which_heat_is_carried_cm-1": {"50%": 38, "90%": 244}, "percent_of_heat_by_frequency_cm-1": {"0 to 50": 65, "50 to 100": 15, "100 to 150": 4, "150 to 200": 3, "200 to 250": 3, "250 to 300": 4, "300 to 350": 2, "over 350": 4}, "percent_of_heat_by_branch": {"1": 19, "2": 22, "3": 21, "4": 3, "5": 6, "6": 1, "7 to 84": 28}, "modes_that_carry_the_most_heat": [{"branch": 3, "at": "q = (1/7, 0, 0)", "equivalent_wavevectors": 6, "frequency_cm-1": 32, "speed_km_per_s": 3.9, "lifetime_ps": 9.4, "percent_of_heat": 7.3}, {"branch": 1, "at": "q = (1/7, 0, 1/5)", "equivalent_wavevectors": 12, "frequency_cm-1": 22, "speed_km_per_s": 2.0, "lifetime_ps": 17, "percent_of_heat": 6.0}, {"branch": 3, "at": "q = (1/7, 0, 1/5)", "equivalent_wavevectors": 12, "frequency_cm-1": 38, "speed_km_per_s": 3.1, "lifetime_ps": 7.1, "percent_of_heat": 5.9}, {"branch": 2, "at": "q = (1/7, 0, 1/5)", "equivalent_wavevectors": 12, "frequency_cm-1": 25, "speed_km_per_s": 2.2, "lifetime_ps": 12, "percent_of_heat": 5.3}, {"branch": 2, "at": "q = (1/7, 0, 0)", "equivalent_wavevectors": 6, "frequency_cm-1": 21, "speed_km_per_s": 2.6, "lifetime_ps": 14, "percent_of_heat": 5.1}, {"branch": 1, "at": "q = (1/7, 0, 0)", "equivalent_wavevectors": 6, "frequency_cm-1": 16, "speed_km_per_s": 1.9, "lifetime_ps": 24, "percent_of_heat": 4.7}, {"branch": 3, "at": "q = (0, 0, 1/5)", "equivalent_wavevectors": 2, "frequency_cm-1": 23, "speed_km_per_s": 3.3, "lifetime_ps": 22, "percent_of_heat": 3.8}, {"branch": 1, "at": "q = (1/7, 0, 2/5)", "equivalent_wavevectors": 12, "frequency_cm-1": 33, "speed_km_per_s": 1.9, "lifetime_ps": 10, "percent_of_heat": 2.5}], "heat_capacity_weighted_anharmonic_linewidth_percent_of_frequency": 3.7, "cubic_forces_at_classical_thermal_displacements_percent_of_harmonic": 15, "four_phonon_percent_of_heat_carrying_phonons_scattering": 11, "tunnelling_percent_of_conductivity": 25}, "structure": {"cell": {"a": 7.002, "c": 9.903}, "sites": [["Bi", "4f", "1/3", "2/3", 0.0265], ["Ge", "6h", 0.2915, 0.0746, 0.25], ["O", "6h", 0.0663, 0.7999, 0.25], ["O", "12i", 0.0787, 0.6507, 0.603]], "relaxed_in": "r²SCAN", "starting_structure": "a measured one from the Crystallography Open Database"}, "ground_state": {"method": "r²SCAN", "program": "dft", "energy_above_hull_meV_per_atom": 21, "magnetic_order": "none"}, "notes_on_the_results": {"notes": ["The isotopes' scattering is by Tamura's formula, with each atom's density of modes from our own sum over 11,904 wavevectors, in place of phono3py's widths.", "The four-phonon rates are our own sum of the golden rule. Beside the quartic constants, their amplitude has the cubic ones in second order, which cancel much of the quartic term where stiff bonds swing.", "Resonances, which the three-phonon rates already count, are subtracted from the four-phonon ones, and a rate that then falls below zero is set to zero.", "The conductivity would be 10% higher without four-phonon scattering, and unchanged in the relaxation-time approximation.", "Our own correction for the longest sound waves, which phono3py's mesh samples poorly, gives 13% of the conductivity.", "A separate calculation of its harmonic spectrum, by frozen waves, found no imaginary mode at its own wavevectors.", "The remaining notes are on the crystal's structure and ground state.", "Without spin–orbit coupling, a wide gap in r²SCAN of an oxide of Bi is typically within about 10% of the measured edge of absorption."]}, "run_times": {"this_property": ["Drawing of randomly displaced supercells: 2 s on 4 vCPUs (AMD EPYC).", "r²SCAN single point, 44 runs: from 14 s (112 atoms, 2 k-points) to 2.0 min (140 atoms, 6 k-points) on 16 vCPUs (AMD EPYC), summing to 27 min.", "r²SCAN single point, 10 runs: from 25 s (84 atoms, 1 k-point) to 42 s (84 atoms, 2 k-points) on 4 vCPUs (AMD EPYC), summing to 5.6 min.", "r²SCAN DFPT permittivity and Born charges with their ground state (28 atoms, 48 k-points): 2.2 min on 16 vCPUs (AMD EPYC).", "phono3py and our own script, phonon Boltzmann transport with three-phonon scattering and randomly sampled four-phonon processes, after a fit of force constants to given forces (28 atoms, 245 three-phonon q-points): 12 min on 16 vCPUs (Intel Xeon).", "Together these used 11 vCPU-hours."]}}